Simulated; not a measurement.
{"what": "Modifying a surface, as before an etch: added HF, on bare AlN(10-10)", "coverage": "2 HF molecules in the cell, which is 2.2 per nm², or 1/3 for each (1×1) cell of the unreconstructed face", "series": "The coverage changes, through 1, 2, 3, 4, 6 and 9 in the cell.", "method": "Plane-wave PAW DFT in our DFT code, with a smooth cutoff centred on 570 eV, a Γ-centred 2×2 mesh, a dipole correction, and Gaussian smearing of 0.02 eV, extrapolated to zero. Slabs and gases were relaxed in r²SCAN+rVV10. RPBE, rev-vdW-DF2 and HSE06 are single points on the r²SCAN+rVV10 structures and lattice, and of those only rev-vdW-DF2 has dispersion. The cell keeps the untreated lattice, so a modified layer can be strained. Energies have no zero-point, thermal or spin–orbit terms, and none is a barrier. Each slab's energy had a search for lower electronic states, spin-polarised ones included (a lighter one in HSE06). Each gas is the lowest of a few shapes, in each functional's own lowest spin, which needn't be the measured ground state.", "starting_surface": "Al₄₈N₄₈, over 92.6 Å². The slab was cut from the bulk crystal, with 4 bilayers and a bare, relaxed back. The lowest 2 are held.", "search": "Basin hopping with short anneals, on the learned potentials PET-MAD-XS and PET-MAD-S (1.6), which have no spin, tried 6,578 structures, with the added atoms on the surface, in its bonds and beneath it. The lowest structures on like materials and with other added elements were also tried here, first on a learned potential. The surface's own atoms could move, but none was added or lost. A structure didn't count if a molecule had come off (but for a hydride that hydrogen bonds hold), if two like added atoms had bonded, if one lay among the held atoms, or if it stood over 6 Å above the starting top. DFT calculated 16 of them and relaxed 2, with PET-MAD-S choosing the optimiser's steps. The lowest in this cell needn't be the real surface's form, nor one that it can reach.", "known_errors": "This surface's values haven't been checked against measurements. On elemental metals, r²SCAN+rVV10 overbound 14 measured adatoms by a mean 12% of their bonds (0.41 eV), and RPBE erred by 5%. Against nine measured enthalpies of reactions among main-group gases, the bare electronic energies were off by a mean 2% (0.16 eV) in r²SCAN+rVV10, 8% in RPBE, 5% in rev-vdW-DF2 and 2% in HSE06. Against four of tungsten's fluorides, which also lack spin–orbit coupling, r²SCAN+rVV10 overbound by a mean 7% (0.9 eV). Removal energies haven't been checked against measurements, and aren't etch rates. They can jump by several eV between coverages, with how well the hole heals. Of about 1,600 whose remaining atoms another calculation also reached, a fifth were over 10% lower with the rest in its lowest known form. RPBE's removal energies can be far below the others'. In one test each on Si, TiN and HfO₂, relaxing the slabs in RPBE at its own volume raised them by 1, 5 and 19% (up to 0.65 eV), which closed under a fifth of that difference. A second search, twice as hard and from another seed, ended over 0.05 eV a cell above or below the first in 3 of 78 plain overlayers, and in 33 of 76 rebuilt layers. Those 33 differed by a median 3% of the mean reaction energy (0.04 eV), and four by over 10%. On the same structures and one k-point, VASP differed from our DFT code by a mean 0.7% in both 173 reaction energies (0.01 eV) and 100 removal energies (0.03 eV).", "lowest_structure_in_r²SCAN+rVV10": "The added atoms lie on the surface, and break none of its back bonds. Still whole: 0 of the 2 HF.", "reaction_energies_eV (negative is downhill)": [{"reaction": "HF(g) → HF(surface, split or whole)", "mean_from_the_starting_surface": {"r²SCAN+rVV10": -3.92, "RPBE": -3.34, "rev-vdW-DF2": -3.65, "HSE06": -3.7}, "methods_on_its_sign": "they agree", "mean_from_1_to_2_in_the_cell": {"r²SCAN+rVV10": -4.16, "RPBE": -3.56, "rev-vdW-DF2": -3.88, "HSE06": -3.93}}], "the_modified_layer": {"about": "All in r²SCAN+rVV10, as means over each group. For the surface's own atoms, two numbers are the values before and after the modification. Bonds are judged by distance. A back bond joins two of the starting surface's atoms, other than H and terminal groups, and counts as broken once it's 25% longer or another atom has gone into it. ICOHP (more negative for a stronger covalent bond, and not a bond energy) and the bond order ICOBI come from our DFT code's own, still provisional projection, and compare only between bonds of the same elements. Bader's charges are left out where their basins are in doubt. Löwdin's depend on the projection, and show only trends.", "added_atoms": [{"atoms": "2 F, bonded to 1 Al", "height_over_those_Å": 1.58, "Bader_charge_e": -0.9, "Löwdin_charge_e": -0.55, "F–Al": {"length_Å": 1.675, "ICOHP_eV": -7.56, "ICOBI": 0.6}}, {"atoms": "2 H, bonded to 1 N", "height_over_those_Å": 0.97, "Bader_charge_e": 0.41, "Löwdin_charge_e": 0.34, "H–N": {"length_Å": 1.025, "ICOHP_eV": -8.62, "ICOBI": 0.84}}], "lowest_and_highest_added_atom_over_the_starting_top_Å": [0.96, 1.63], "mean_distance_to_the_nearest_like_added_atom_Å": {"F": 4.97, "H": 4.97}, "the_surface's_atoms": [{"atoms": "2 Al, bonded to 1 F of the added atoms", "rise_Å": 0.25, "Bader_charge_e": [2.43, 2.54], "change_of_Löwdin_charge_e": 0.11, "back_bonds_an_atom": {"before": 3.0, "kept": 3.0}, "kept_back_bonds": {"to": "N", "length_Å": [1.81, 1.879], "ICOHP_eV": [-6.41, -5.47], "ICOBI": [0.776, 0.58]}}, {"atoms": "2 N, bonded to 1 H of the added atoms", "rise_Å": 0.0, "Bader_charge_e": [-2.42, -2.08], "change_of_Löwdin_charge_e": 0.08, "back_bonds_an_atom": {"before": 3.0, "kept": 3.0}, "kept_back_bonds": {"to": "Al", "length_Å": [1.804, 1.885], "ICOHP_eV": [-6.81, -5.53], "ICOBI": [0.797, 0.579]}}], "broken_back_bonds_in_the_cell": 0}, "levels_eV": {"about": "The edges are the highest filled and lowest empty levels on the mesh, from the vacuum over the top face. The whole slab's are often states of its untreated back, so the upper half's take only levels with a third or more of their weight above about the starting slab's middle, and can jump by 1 eV or more as a level crosses that share. They are a thin slab's, which may be surface states, and aren't the bulk's ionisation energy or electron affinity.", "edges": {"r²SCAN+rVV10": {"before": {"whole_slab": [-5.83, -2.68], "upper_half": [-5.83, -2.68]}, "after": {"whole_slab": [-6.64, -3.39], "upper_half": [-6.64, -2.9]}}, "HSE06": {"before": {"whole_slab": [-6.3, -2.43], "upper_half": [-6.3, -2.43]}, "after": {"whole_slab": [-7.17, -3.2], "upper_half": [-7.17, -2.68]}}}, "rise_of_the_vacuum_level_over_the_held_atoms'_potential": {"r²SCAN+rVV10": 0.81, "RPBE": 0.8, "rev-vdW-DF2": 0.77, "HSE06": 0.87}}, "other_structures": {"others_that_r²SCAN+rVV10_relaxed_to_within_0.01_to_0.2_eV_a_cell": 0, "some_with_other_sites_or_bonds (which needn't be the next lowest)": [{"r²SCAN+rVV10_energy_above_this_one_eV_a_cell": 0.53, "added_atoms": "2 F bonded to 1 Al; 2 H bonded to 1 N. Broken bonds of the surface's own: 12. New ones: 12."}]}, "structure": {"about": "Relaxed in r²SCAN+rVV10, in Cartesian Å, and without its 48 deepest atoms.", "cell": [[10.556, 0.0, 0.0], [-4.685, 8.773, 0.0], [0.0, 0.0, 28.0]], "added": ["F 0.85 8.28 12.49", "F 3.20 3.90 12.49", "H 4.23 1.96 11.82", "H 1.89 6.34 11.82"], "others": ["Al 5.28 0.00 10.91", "Al 2.93 4.39 10.91", "N 4.39 1.66 10.85", "N 2.05 6.05 10.85", "N -0.68 4.59 10.85", "N 1.66 0.20 10.85", "N 7.12 3.12 10.85", "N 4.78 7.50 10.85", "Al -2.19 7.43 10.67", "Al 0.15 3.04 10.67", "Al 7.94 1.57 10.67", "Al 5.60 5.95 10.67", "Al -2.33 4.37 10.10", "Al -4.68 8.76 10.10", "Al 5.51 2.95 10.04", "Al 0.36 5.84 10.04", "Al 2.70 1.45 10.04", "Al 3.17 7.34 10.04", "N -3.23 6.05 10.03", "N -0.89 1.66 10.03", "N 4.57 4.59 10.01", "N -0.48 7.53 10.01", "N 6.91 0.20 10.01", "N 1.86 3.14 10.01", "N -2.07 3.88 8.22", "N -4.41 8.26 8.22", "N 5.74 2.41 8.22", "N 3.02 0.96 8.22", "N 0.68 5.35 8.22", "N 3.39 6.80 8.22", "Al 4.28 5.13 8.19", "Al 6.63 0.74 8.19", "Al -0.77 8.06 8.19", "Al 1.57 3.68 8.19", "Al -3.52 6.60 8.19", "Al -1.18 2.21 8.19", "Al 6.84 3.66 7.35", "Al -0.98 5.12 7.35", "Al 1.37 0.74 7.35", "Al 4.50 8.05 7.35", "Al 4.10 2.20 7.33", "Al 1.76 6.59 7.33", "N 5.94 5.34 7.33", "N 8.28 0.95 7.33", "N -1.87 6.80 7.33", "N 0.48 2.42 7.33", "N 0.87 8.26 7.31", "N 3.21 3.87 7.31"]}, "beyond_DFT": {"method": "The RPA is exact exchange and the random-phase approximation's correlation on PBEsol's orbitals, in our DFT code, as single points without spin on the r²SCAN+rVV10 structures, and rSE adds renormalised single excitations. The slabs have one shifted k-point, or 2×2 where that needed a large correction, and 10 Å or more of vacuum, and the response a cutoff of 200 eV, with our DFT code's own corrections for the mesh and that cutoff. A 2×2 mesh moved three such energies by at most 2%, and six with large corrections by 1 to 22% (about 0.02 eV at most). 400 eV moved three on Si(100) by about 1%. These values haven't been checked against measurements.", "k_mesh": "1×1", "reaction": "HF(g) → HF(surface, split or whole)", "mean_from_the_starting_surface_eV": {"RPA": -3.73, "RPA+rSE": -3.78}}, "run_times": ["r²SCAN+rVV10 relaxation of the starting surface in our DFT code, with other functionals' single points (96 atoms): 544 s on 16 vCPUs (Intel Xeon).", "r²SCAN+rVV10 relaxations of a gas in our DFT code, with other functionals' single points (2 atoms): 1,851 s on 8 vCPUs (AMD EPYC).", "relaxations with the treatment undone, on the learned potential PET-MAD-S (1.6): 29 s on 16 vCPUs (Intel Xeon).", "HSE06 single points in our DFT code, from r²SCAN+rVV10's states, 2 runs (96 to 100 atoms): 407 to 525 s each on 32 vCPUs (AMD EPYC, AMD EPYC 9755).", "basin hopping on the learned potentials PET-MAD-XS and PET-MAD-S (1.6), 2 runs (100 atoms): 1,083 to 1,320 s each on 16 vCPUs (AMD EPYC).", "r²SCAN+rVV10 relaxations of a coverage's candidates in our DFT code, with other functionals' single points (100 atoms): 821 s on 16 vCPUs (Intel Xeon).", "relaxations with a learned potential, and not DFT, 2 runs (100 atoms): 1 s each on one shared H100.", "a look for atoms to remove, on the learned potential PET-MAD-S (1.6): 2 s on 16 vCPUs (Intel Xeon).", "the RPA on PBEsol's orbitals, in our DFT code, 2 runs (96 to 100 atoms): 27 to 29 s each on one H100.", "the RPA on PBEsol's orbitals, in our DFT code (2 atoms): 10 s on one H200."]}